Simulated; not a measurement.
{"formula": "K2Pt", "space_group": "Fm-3m", "property": "electronic permittivity and Born charges", "method": {"name": "HSE06 perturbation theory, with the ions held, on the structure from r²SCAN", "program": "dft", "known_error": "In our tests of HSE06 on 19 crystals without moments, the electronic permittivity was typically 2% from the measured one, and at worst 35% too low."}, "notes": ["The indices and the reflectance, at normal incidence, hold well below the gap and above the vibrations, and the polarisability is by Clausius and Mossotti's relation.", "The structure's stability wasn't tested in HSE06.", "The values leave out spin–orbit coupling.", "The remaining notes are on the crystal's structure and ground state.", "In an intermetallic compound, boride, carbide or silicide of a transition metal, the gap in r²SCAN can be too wide as well as too narrow.", "With spin–orbit coupling a gap in r²SCAN is usually too narrow, so it needn't be nearer the real one than the gap without."], "values": {"electronic_permittivity": 4.49, "refractive_index": 2.12, "principal_refractive_indices": [2.119, 2.119, 2.119], "birefringence": 0.0, "reflectance_below_the_gap": 0.129, "electronic_polarisability_Å3_per_formula_unit": 13.8, "electronic_permittivity_tensor": [[4.49, 0, 0], [0, 4.49, 0], [0, 0, 4.49]], "born_charges_e": [{"site": "K", "mean": 0.94}, {"site": "Pt", "mean": -1.87}]}, "structure": {"cell": {"a": 7.547}, "sites": [["K", "8c", 0.25, 0.25, 0.25], ["Pt", "4a", 0, 0, 0]], "relaxed_in": "r²SCAN", "starting_structure": "a calculated one from the Materials Project"}, "ground_state": {"method": "r²SCAN", "program": "dft", "energy_above_hull_meV_per_atom": 139, "magnetic_order": "none"}, "notes_on_the_results": {"notes": ["The remaining notes are on the crystal's structure and ground state.", "An estimate puts this formula's other structure higher. It rests on a stored DFT result in the DFT code's r²SCAN+rVV10, shifted by a fit to the scale of the DFT code's r²SCAN. Only the shift depends on a structure that a learned potential relaxed."]}, "run_times": {"this_property": ["HSE06 single point (3 atoms, 4×4×4 k-mesh): 6 s on 16 vCPUs (Intel Xeon).", "HSE06 DFPT permittivity and Born charges with their ground state (3 atoms, 4×4×4 k-mesh, further k-points of its own for the field's response): 15 s on 16 vCPUs (Intel Xeon).", "Together these used 5.6 vCPU-minutes."]}}